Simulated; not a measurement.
{"formula": "VSb3Se8", "space_group": "R-3m", "property": "relaxed structure and formation energy", "method": {"name": "r²SCAN+rVV10", "program": "dft", "known_error": "On layered crystals in our tests, it missed measured formation enthalpies by 0.08 eV per atom and volumes by 1.9% on average. Its competing phases and elements may have used one too. Put on one zero, their energies agreed within 0.13 meV per atom in nine of ten, but about one magnetic run in fifty ended in another state."}, "notes": ["A learned potential took the relaxation's first steps, and DFT finished it. No distortion of lower symmetry was looked for, except any that an order of spins or orbitals brings, so the crystal may be unstable against one.", "The values with spin–orbit coupling rest on a further run, with no atom moved and the spins started along c. All the others leave it out.", "The hull is built from a list of measured and predicted phases of these elements, in the same method. Most of those were relaxed by a learned potential and then loosely by DFT, which in a few left the potential's cell as it was.", "In our tests the cohesive energies of 22 transition metals missed by 0.4 eV per atom on average, and a compound carries its elements' errors in proportion.", "The states at the Fermi level are averaged over about 0.1 eV.", "A label such as Se1 counts that element's sites, in the structure's order.", "The formation energy is relative to bcc V, rhombohedral Sb and trigonal Se.", "Our list of phases has no other structure of this formula, so none was compared.", "Without a U, r²SCAN+rVV10 can turn an insulating sulfide or selenide with moments into a metal, as r²SCAN did GaV₄S₈ in our tests, though most such metals had no gap in HSE06 either.", "r²SCAN+rVV10 can give a metal moments that are too large, or that the real one lacks, and can choose the wrong order."], "values": {"formation_energy_eV_per_atom": -0.388, "energy_above_hull_meV_per_atom": 8, "cohesive_energy_eV_per_atom": 3.3, "band_gap_eV": 0.0, "states_at_fermi_level_per_eV_per_atom": 0.22, "unenhanced_sommerfeld_coefficient_mJ_per_K2_per_mol_of_atoms": 0.51, "density_g_per_cm3": 5.64, "volume_Å3_per_atom": 25.73, "magnetic_order": "ferromagnetic", "kind_of_order_is_decided_in_this_method": true, "net_moment_μB_per_formula_unit": 1.91, "formation_energy_with_spin_orbit_eV_per_atom": -0.383, "band_gap_with_spin_orbit_eV": 0.0, "states_at_fermi_level_with_spin_orbit_per_eV_per_atom": 0.2, "dimensions_of_bonding": 2, "is_polar": false, "nearest_neighbours_Å": {"V–Se": 2.55, "Sb–Se": 2.72}, "neighbours": {"V": "6 Se at 2.55 Å [VSe₆ octahedron]", "Sb": "6 Se (4 at 2.72 and 2 at 2.76 Å) [SbSe₆ octahedron, angles 84 to 96°]", "Se1": "3 Sb at 2.76 Å", "Se2": "1 V at 2.55 Å and 2 Sb at 2.72 Å"}, "shortest_distances_of_other_pairs_Å": {"V–Sb": 3.8, "Sb–Sb": 3.8}, "lowest_mixture_of_other_formulas": [{"formula": "SbSe2", "space_group": "C2/m", "share_of_atoms": 0.571, "formation_energy_eV_per_atom": -0.242, "structure_is_by_analogy": true}, {"formula": "VSbSe3", "space_group": "Pnma", "share_of_atoms": 0.298, "formation_energy_eV_per_atom": -0.659, "structure_is_by_analogy": true}, {"formula": "V2Se9", "space_group": "C2/c", "share_of_atoms": 0.131, "formation_energy_eV_per_atom": -0.471, "structure_is_from": "the Materials Project"}], "energy_above_that_mixture_meV_per_atom": 8}, "structure": {"cell": {"a": 7.594, "c": 18.544}, "sites": [["V", "3a", 0, 0, 0], ["Sb", "9e", 0.5, 0, 0], ["Se", "6c", 0, 0, 0.2431], ["Se", "18h", 0.1565, 0.8435, 0.0812]], "relaxed_in": "r²SCAN+rVV10", "before_relaxation": {"source": "a calculated one from the Alexandria database", "space_group": "R-3m", "cell": {"a": 7.689, "c": 20.71}, "sites": [["V", "3a", 0, 0, 0], ["Sb", "9e", 0.5, 0, 0], ["Se", "6c", 0, 0, 0.2515], ["Se", "18h", 0.1525, 0.8475, 0.0727]]}}, "notes_on_the_results": {"notes": ["Through its 6 Se, V shares edges with 6 Sb. Through its 6 Se, Sb shares edges with 2 V and 4 Sb.", "The strongest bonds, judged by their lengths, form layers, and the shortest contact between those is Se–Se at 3.64 Å."]}, "run_times": {"relaxation_and_ground_state": ["The learned potential PET-OMat, first guess at the structure, which DFT may not use (12 atoms): 12 s on 4 vCPUs (AMD EPYC).", "r²SCAN+rVV10 single point, 3 runs (12 atoms): from 12 s (5×5×5 k-mesh, light settings) to 20 s (3×3×3 k-mesh, spin-polarised) on 4 vCPUs (AMD EPYC), summing to 44 s.", "r²SCAN+rVV10 single point, 12 runs (spin-polarised, light settings): from 6 s (24 atoms, 49 k-points) to 20 s (24 atoms, 64 k-points) on 16 vCPUs (AMD EPYC), summing to 2.4 min.", "r²SCAN+rVV10 relaxation, 6 runs (spin-polarised): from 11 s (12 atoms, 5×5×5 k-mesh, 2 steps) to 1.8 min (24 atoms, 216 k-points, 4 steps) on 16 vCPUs (AMD EPYC), summing to 4.8 min.", "r²SCAN+rVV10 single point with band energies, 4 runs (12 atoms, 432 k-points, spin-polarised): from 15 s (bands at 26 k-points) to 24 s (bands at 48 k-points) on 16 vCPUs (AMD EPYC), summing to 81 s.", "r²SCAN+rVV10 single point with density of states (12 atoms, 4×4×4 k-mesh, 8×8×8 k-mesh for the density of states, spin-polarised): 12 s on 16 vCPUs (AMD EPYC).", "r²SCAN+rVV10+SOC single point with density of states (12 atoms, 4×4×4 k-mesh, 8×8×8 k-mesh for the density of states): 3.8 min on 16 vCPUs (AMD EPYC).", "Together these used 3.4 vCPU-hours."]}}